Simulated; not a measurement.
{"formula": "RaSrPdO2F2", "space_group": "I4mm", "property": "optical response and colour of a metal", "method": {"name": "r²SCAN", "program": "dft", "known_error": "In our tests on 21 metals, its reflectance near 633 nm missed the measured one by 4 percentage points in the median, but by 19 to 28 in copper, TiN and AuAl₂, and in an earlier test by 38 in VN."}, "notes": ["The spectrum is that of independent particles, without local fields or spin–orbit coupling. The free electrons' damping isn't calculated, but taken as 0.1 eV. The transitions between bands are smeared by 0.1 eV, and their lifetimes, which would smooth peaks and dips, are left out.", "A reflectance is a flat surface's at normal incidence, and the colour is that of its mirror reflection in daylight. They and ε are means over polarisations. The film is free-standing and has that mean ε, and the sunlight is AM1.5G. The sphere is far smaller than the wavelength, and a value for a range is a mean over photon energy. The dip is the lowest clear local minimum from 390 to 750 nm, and its place is only rough.", "The lowest plasmon is taken as the first energy at which ε₁ rises through zero with an ε₂ under 2, or under 5 if that zero is sharp. The strongest peak of energy loss can lie far higher.", "The remaining notes are on the crystal's structure and ground state.", "Nearly all the compounds of Ra from which the hull is built are copies of like elements' compounds, so a missing competing phase is likelier than usual."], "values": {"unscreened_plasma_energy_of_free_electrons_eV": 1.66, "least_unscreened_plasma_energy_over_polarisations_eV": 0.02, "polarisation_of_plasmon_and_onset": "across c", "lowest_plasmon_eV": 0.79, "interband_onset_eV": 1.18, "width_of_clear_window_above_plasmon_eV": 0.39, "reflectance_percent": {"450 nm": 16, "550 nm": 12, "633 nm": 10, "650 nm": 10}, "permittivity_at_633_nm": {"ε1": 3.3, "ε2": 1.0}, "dip_in_reflectance": {"wavelength_nm": 670, "reflectance_percent": 9}, "interband_ε2": {"0.5 eV": 0.0, "0.75 eV": 0.0, "1 eV": 0.08, "1.25 eV": 1.5, "1.5 eV": 4.5, "2 eV": 1.0, "3 eV": 3.1, "5 eV": 2.3}, "colour_CIELAB": {"L*": 42, "a*": -1, "b*": -9, "C*": 9}, "sunlight_absorbed_by_an_opaque_piece_percent": 83, "daylight_through_a_10_nm_film_percent": 86, "width_of_hyperbolic_range_eV": 0.44, "absorption_of_a_small_sphere_in_water_um2_per_um3": {"400 to 700 nm": 6.5, "700 to 1350 nm": 5.2}, "mean_interband_ε2_from_800_to_2500_nm": 1.2}, "structure": {"cell": {"a": 4.11, "c": 13.838}, "sites": [["Ra", "2a", 0, 0, 0], ["Sr", "2a", 0, 0, 0.2706], ["Pd", "2a", 0, 0, 0.6384], ["O", "4b", 0, 0.5, 0.1512], ["F", "4b", 0, 0.5, 0.3751]], "relaxed_in": "r²SCAN", "starting_structure": "a guess, made by putting other elements into another crystal's structure, with its cell estimated from like compounds, by learned potentials and a fit to DFT's volumes"}, "ground_state": {"method": "r²SCAN", "program": "dft", "energy_above_hull_meV_per_atom": 88, "magnetic_order": "none"}, "notes_on_the_results": {"notes": ["The free electrons' plasma energy is 1.66 eV (2.0 across c and 0.0 along c). The plasmon is given for light polarised across c, where the crystal conducts best. With the transitions between bands, the lowest plasmon lies at 0.79 eV, where that polarisation's ε₁ rises through zero and ε₂, with the free electrons' part, is 0.82. By axis, the lowest plasmons are: 0.79 eV across c and none under 8 eV along c.", "Up to 8 eV, the mean ε₂ of the transitions between bands has local peaks of 4.8 at 1.5 eV, 3.3 at 3.0 eV, 3.4 at 4.5 eV and 2.3 at 7.7 eV. For light polarised across c, the ε₂ of the transitions between bands first reaches 1 at 1.18 eV. It stays under 1 from the plasmon up to 1.18 eV, which is a clear window of 0.39 eV.", "Between 0.5 and 5 eV, a small sphere of it in water absorbs with its most prominent peak at 4.92 eV, where its cross-section for each volume is 52 μm² per μm³ and ε is 0.23 + 2.8i for the polarisation that absorbs most. The sphere's plasmon needs ε₁ near −3.5 and a small ε₂.", "From 0.3 eV, the lowest energy that is looked at, to 0.74 eV the crystal is hyperbolic: ε₁ is negative for one polarisation and positive for another, and in both larger in size than ε₂. The loss matters least at 0.47 eV, where ε is −12 + 3.8i across c and 3.5 + 0.00i along c. Its upper end is set by the negative ε₁, and just beyond it ε is −0.87 + 0.97i across c.", "The remaining notes are on the crystal's structure and ground state.", "Spin–orbit coupling takes the ground state's density of states at the Fermi level from 0.26 to 0.20 per eV per atom."]}, "run_times": {"this_property": ["r²SCAN single point with independent-particle optics (7 atoms, 512 k-points, 51 empty bands, k·p interpolation between the k-points): 43 min on 4 vCPUs (Intel Xeon)."]}}